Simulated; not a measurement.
{"material": "amorphous Si₇₈Zr₂₂ oxynitride with 51% N", "family": "silicate glasses and oxynitrides", "design": {"base": "Si", "second": "Zr", "second_percent": 22, "third": null, "third_percent": 0, "fourth": null, "fourth_percent": 0, "nitrogen": 51}, "nominal_atomic_percent": {"N": 31.34, "O": 30.11, "Si": 30.07, "Zr": 8.48}, "method": "One cell of this glass, which learned potentials quenched from the melt and DFT then relaxed. One cell's values scatter about the glass's. Springs kept the hot anions from pairing. So fast a quench leaves more disorder than a real glass has, and the composition may really crystallise or unmix. VASP then calculated the cells in r²SCAN+rVV10 at one k-point, without spin. A cell counts as relaxed if no force is over 0.15 eV/Å. A learned potential proposes how the ions follow a strain or a field, and directions in which it slides are pinned. That can leave one cell's modulus a fifth too high. The moduli are Voigt's averages, an upper bound. Neighbours are counted within 1.32 times the cation's usual distance to its three nearest anions, and their means are over the cations. The mean bond length averages each kind of bond's median. The formation energy is from the elements' crystals and molecules, whose runs had their own cutoff and k-meshes, with no correction. The electrons' responses are plain r²SCAN's. The spectrum is of independent electrons on a finer mesh, with the empty bands raised by HSE06's shift. Tauc's line is fitted where α is 30,000 to 200,000 per cm, and no gap is given where it ends well below the cells' lowest transitions. The index is at 633 nm, from ε∞ in a finite field, with that spectrum's dispersion.", "check_against_measurements": {"summary": "Against measurements on dense films and bulk glasses of oxides and oxynitrides, this method's mean error, and its root-mean-square error in a change, were: density 1% low and 5% (45 cases); Young's modulus 18% low and 21% (29 cases); index 1% high and 3% (34 cases); dielectric constant κ 3% low and 37% (76 cases); Tauc gap 13% low and 23% (31 cases, and 1 with no value). Over amorphous materials of all sorts, they were 1% high and 2% for 50 bond lengths, and 1% high and 13% for 53 coordination numbers. No formation energy or thermal conductivity was compared.", "properties": {"density": {"bar": "met", "least_change_taken_as_resolved": "12%"}, "Young's modulus": {"bar": "missed, with an error in a change of 21% (23% among films), against a bar of 11% and 64% for predicting no change", "least_change_taken_as_resolved": "26%"}, "refractive index": {"bar": "missed, with an error in a change of 4.1% among films, against a bar of 3.5% and 19% for predicting no change", "least_change_taken_as_resolved": "7%"}, "dielectric constant κ": {"bar": "missed, with an error in a change of 37% (45% among films), against a bar of 15% and 90% for predicting no change", "least_change_taken_as_resolved": "45%"}, "Tauc gap": {"bar": "missed, with an error in a change of 23%, against a bar of 9% and 39% for predicting no change", "least_change_taken_as_resolved": "26%"}, "mean bond length": {"bar": "missed, with an error in a change of 2.7% among films, against a bar of 2% and 22% for predicting no change", "least_change_taken_as_resolved": "4%"}, "mean coordination number": {"bar": "missed, with an error in a change of 13% (15% among films), against a bar of 10% and 69% for predicting no change", "least_change_taken_as_resolved": "17%"}}}, "atoms_in_the_cell": {"N": 32, "O": 30, "Si": 30, "Zr": 9}, "density_g_per_cm3": 3.344, "youngs_modulus_gpa": 130.887, "mean_coordination": 4.462, "mean_bond_length_angstrom": 1.838, "formation_energy_ev_per_atom": -1.996, "bulk_modulus_gpa": 95.609, "shear_modulus_gpa": 51.456, "failures": [], "structure_from_the_learned_potential": {"cubic_cell_side_angstrom": 10.912, "positions_angstrom": {"N": [[4.216, 4.116, 7.054], [10.094, 4.35, 9.862], [0.429, 1.139, 4.278], [7.187, 4.433, 10.521], [10.344, 1.053, 9.267], [6.875, 8.344, 8.68], [4.327, 7.881, 10.143], [10.276, 6.903, 3.368], [7.585, 9.062, 2.28], [9.02, 2.358, 0.402], [6.516, 6.959, 0.504], [8.81, 1.971, 3.476], [6.342, 7.38, 5.79], [0.088, 3.41, 5.221], [6.747, 2.86, 2.253], [0.411, 5.543, 7.521], [2.593, 10.437, 6.307], [10.288, 9.792, 2.798], [3.694, 1.505, 7.903], [5.034, 10.363, 9.145], [0.488, 6.986, 9.576], [4.748, 8.472, 2.044], [8.84, 1.644, 6.156], [3.727, 1.593, 1.666], [5.605, 6.199, 8.428], [3.981, 4.42, 9.707], [8.778, 4.6, 2.205], [7.97, 2.653, 8.791], [7.904, 0.006, 9.346], [1.305, 2.927, 7.744], [2.0, 10.308, 2.548], [5.583, 2.002, 10.586]], "O": [[8.23, 5.67, 4.673], [0.145, 10.476, 6.951], [2.527, 9.827, 8.952], [3.384, 10.206, 0.45], [2.226, 8.013, 1.101], [6.84, 3.714, 6.859], [0.718, 9.63, 10.852], [2.178, 3.665, 0.713], [8.785, 8.967, 6.94], [9.473, 4.027, 7.142], [5.546, 2.325, 5.177], [6.523, 6.615, 3.032], [6.64, 10.668, 7.089], [0.808, 1.541, 1.586], [0.795, 8.831, 4.815], [9.706, 8.108, 0.71], [1.28, 8.135, 7.163], [3.628, 6.014, 1.078], [5.699, 4.915, 4.756], [2.913, 6.407, 8.07], [4.483, 8.555, 7.449], [1.995, 1.462, 10.014], [8.894, 6.529, 8.521], [2.056, 3.144, 3.234], [5.899, 0.616, 2.082], [4.797, 3.924, 1.32], [5.077, 10.82, 4.465], [9.189, 10.731, 0.74], [9.693, 8.95, 9.203], [2.724, 2.472, 5.562]], "Si": [[8.617, 8.106, 8.286], [5.51, 3.789, 5.89], [2.264, 2.403, 1.818], [0.174, 3.975, 6.875], [4.093, 5.354, 8.325], [8.585, 3.581, 10.094], [9.888, 2.033, 4.799], [8.49, 2.885, 2.069], [10.716, 8.411, 3.663], [6.605, 10.177, 8.664], [5.924, 7.236, 9.859], [10.7, 8.361, 10.361], [9.2, 5.704, 3.382], [6.673, 6.25, 4.682], [8.29, 2.954, 7.181], [6.398, 7.986, 1.942], [2.96, 2.86, 7.158], [0.557, 0.217, 2.837], [3.791, 7.622, 0.88], [1.432, 2.539, 4.592], [3.951, 9.07, 8.98], [1.257, 9.445, 6.234], [8.986, 0.775, 10.379], [5.834, 7.545, 7.3], [9.044, 9.368, 1.606], [10.301, 5.749, 8.929], [1.366, 6.826, 8.058], [5.366, 2.205, 1.366], [1.968, 9.604, 0.976], [3.572, 4.562, 0.395]], "Zr": [[4.181, 10.462, 2.629], [9.087, 0.0, 7.552], [5.984, 3.418, 9.206], [1.57, 0.583, 8.146], [4.513, 0.03, 6.507], [3.942, 0.889, 10.149], [6.724, 1.323, 3.816], [6.66, 5.029, 1.471], [0.342, 2.575, 10.314]]}}, "structure_relaxed_by_dft": {"cubic_cell_side_angstrom": 10.877, "positions_angstrom": {"N": [[4.211, 4.098, 7.035], [10.058, 4.347, 9.824], [0.436, 1.132, 4.275], [7.132, 4.412, 10.48], [10.326, 1.041, 9.221], [6.854, 8.323, 8.644], [4.305, 7.827, 10.11], [10.264, 6.856, 3.355], [7.541, 9.065, 2.29], [8.999, 2.357, 0.381], [6.516, 6.933, 0.497], [8.805, 1.945, 3.455], [6.322, 7.401, 5.748], [0.101, 3.404, 5.211], [6.738, 2.823, 2.237], [0.405, 5.548, 7.482], [2.585, 10.419, 6.277], [10.245, 9.752, 2.804], [3.698, 1.504, 7.912], [5.022, 10.315, 9.161], [0.48, 6.969, 9.55], [4.73, 8.434, 2.034], [8.806, 1.653, 6.124], [3.707, 1.574, 1.631], [5.589, 6.19, 8.379], [3.968, 4.41, 9.678], [8.746, 4.574, 2.189], [7.939, 2.651, 8.752], [7.891, 0.006, 9.331], [1.304, 2.947, 7.755], [1.987, 10.265, 2.546], [5.571, 1.984, 10.536]], "O": [[8.205, 5.636, 4.667], [0.129, 10.45, 6.898], [2.505, 9.789, 8.923], [3.372, 10.145, 0.447], [2.195, 7.972, 1.093], [6.811, 3.711, 6.815], [0.697, 9.614, 10.82], [2.161, 3.662, 0.715], [8.753, 8.941, 6.886], [9.44, 4.033, 7.113], [5.532, 2.313, 5.141], [6.53, 6.602, 3.015], [6.638, 10.67, 7.099], [0.796, 1.54, 1.597], [0.817, 8.778, 4.794], [9.641, 8.091, 0.705], [1.268, 8.133, 7.157], [3.62, 5.986, 1.106], [5.666, 4.921, 4.734], [2.907, 6.391, 8.02], [4.477, 8.56, 7.421], [1.974, 1.453, 9.992], [8.851, 6.506, 8.478], [2.081, 3.124, 3.236], [5.852, 0.602, 2.087], [4.783, 3.894, 1.329], [5.072, 10.756, 4.466], [9.173, 10.724, 0.761], [9.661, 8.923, 9.153], [2.722, 2.46, 5.573]], "Si": [[8.582, 8.082, 8.236], [5.479, 3.779, 5.852], [2.256, 2.391, 1.813], [0.179, 3.978, 6.857], [4.084, 5.343, 8.297], [8.545, 3.589, 10.052], [9.87, 2.03, 4.783], [8.478, 2.859, 2.052], [10.687, 8.37, 3.653], [6.582, 10.157, 8.671], [5.909, 7.197, 9.823], [10.651, 8.34, 10.33], [9.181, 5.661, 3.376], [6.657, 6.246, 4.664], [8.26, 2.958, 7.145], [6.383, 7.962, 1.928], [2.951, 2.85, 7.171], [0.549, 0.213, 2.834], [3.765, 7.591, 0.878], [1.44, 2.528, 4.59], [3.935, 9.037, 8.969], [1.256, 9.42, 6.204], [8.973, 0.778, 10.347], [5.82, 7.541, 7.265], [9.0, 9.353, 1.609], [10.261, 5.737, 8.891], [1.36, 6.818, 8.037], [5.352, 2.18, 1.354], [1.948, 9.568, 0.976], [3.566, 4.545, 0.402]], "Zr": [[4.161, 10.395, 2.64], [9.042, 0.003, 7.506], [5.955, 3.372, 9.137], [1.543, 0.563, 8.133], [4.503, 0.024, 6.484], [3.916, 0.882, 10.129], [6.731, 1.289, 3.802], [6.646, 5.002, 1.473], [0.34, 2.58, 10.272]]}}, "run_times": ["melt and quench on the learned potential PET-MAD-S 1.6 (with VASP's single points, to correct its pressure), 6 runs (96 to 101 atoms): 3,036 to 6,690 s each on 4 vCPUs (AMD EPYC, Intel Xeon).", "r²SCAN+rVV10 relaxation in VASP, 6 runs (96 to 101 atoms): 175 to 497 s each on 16 vCPUs (AMD EPYC, Intel Xeon).", "r²SCAN response to a field in VASP, 4 runs (96 to 101 atoms): 1,186 to 2,096 s each on 16 vCPUs (AMD EPYC).", "r²SCAN+rVV10 force constants in VASP, 4 runs (96 to 101 atoms): 470 to 788 s each on 16 vCPUs (AMD EPYC).", "r²SCAN+rVV10 elastic constants in VASP, 6 runs (96 to 101 atoms): 699 to 1,052 s each on 16 vCPUs (AMD EPYC).", "HSE06 levels in VASP, 4 runs (96 to 101 atoms): 179 to 304 s each on 16 vCPUs (AMD EPYC).", "r²SCAN optical spectrum in VASP, 4 runs (96 to 101 atoms): 565 to 608 s each on 16 vCPUs (AMD EPYC, Intel Xeon)."]}